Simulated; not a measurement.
{"formula": "Fe3Sn2", "space_group": "R-3m", "property": "cell", "units": {"volume": "Å³ per atom", "a": "Å", "c": "Å"}, "notes": ["A calculated cell leaves out zero-point and thermal expansion, unless its method names them.", "The starting structure is a calculated one from the Materials Project, with 10 atoms in the primitive cell.", "Each ground state has the lowest of a few collinear magnetic orders, which needn't be the real crystal's.", "A method without structure_from relaxed the crystal itself. Its time sums all of its runs on this crystal, with any search of magnetic orders. A method with structure_from starts from that ground state, whose runs its time leaves out, and so does one with relaxed_again_from, which then relaxes the crystal by its own method. Runs on elements and free atoms, which many crystals share, are mostly left out too. Machines differ, so like runs' times can differ severalfold. K-points are counted before symmetry."], "calculated": {"the local density approximation": [{"method": "LDA", "program": "our DFT code", "values": {"volume": 14.85, "a": 5.19, "c": 19.095}, "magnetic_order": "ferromagnetic", "vCPU_hours": 1.3, "longest_run": "Our DFT code, LDA single point, with its SCF unconverged (10 atoms, 196 k-points, spin-polarised, light settings): 1.7 min on 4 vCPUs (AMD EPYC)"}], "GGAs": [{"method": "AM05", "program": "VASP 6.6.1", "values": {"volume": 15.37, "a": 5.239, "c": 19.4}, "magnetic_order": "ferromagnetic"}, {"method": "BLYP", "program": "our DFT code", "values": {"volume": 17.38, "a": 5.444, "c": 20.309}, "magnetic_order": "ferromagnetic", "vCPU_hours": 0.89, "longest_run": "Our DFT code, BLYP single point (10 atoms, 675 k-points, spin-polarised): 41 s on 4 vCPUs (Intel Xeon)"}, {"method": "PBE", "program": "our DFT code", "values": {"volume": 16.24, "a": 5.327, "c": 19.819}, "magnetic_order": "ferromagnetic", "vCPU_hours": 1.5, "longest_run": "Our DFT code, PBE single point, with its SCF unconverged (10 atoms, 196 k-points, spin-polarised, light settings): 1.8 min on 4 vCPUs (AMD EPYC)"}, {"method": "PBEsol", "program": "our DFT code", "values": {"volume": 15.44, "a": 5.246, "c": 19.439}, "magnetic_order": "ferromagnetic", "vCPU_hours": 1.9, "longest_run": "Our DFT code, PBEsol single point, with its SCF unconverged (10 atoms, 245 k-points, spin-polarised, light settings): 3.9 min on 4 vCPUs (Intel Xeon)"}, {"method": "revPBE", "program": "our DFT code", "values": {"volume": 16.6, "a": 5.365, "c": 19.979}, "magnetic_order": "ferromagnetic", "vCPU_hours": 1.1, "longest_run": "Our DFT code, revPBE single point (10 atoms, 196 k-points, spin-polarised, light settings): 49 s on 4 vCPUs (Intel Xeon)"}, {"method": "RPBE", "program": "our DFT code", "values": {"volume": 16.75, "a": 5.38, "c": 20.044}, "magnetic_order": "ferromagnetic", "vCPU_hours": 1.2, "longest_run": "Our DFT code, RPBE single point (10 atoms, 196 k-points, spin-polarised, light settings): 55 s on 4 vCPUs (Intel Xeon)"}], "GGAs with dispersion forces": [{"method": "BEEF-vdW", "program": "VASP 6.6.1", "values": {"volume": 16.57, "a": 5.367, "c": 19.928}, "magnetic_order": "ferromagnetic"}, {"method": "optB86b-vdW", "program": "VASP 6.6.1", "values": {"volume": 15.8, "a": 5.286, "c": 19.587}, "magnetic_order": "ferromagnetic"}, {"method": "optB88-vdW", "program": "VASP 6.6.1", "values": {"volume": 16.18, "a": 5.325, "c": 19.766}, "magnetic_order": "ferromagnetic"}, {"method": "PBE+D3", "program": "our DFT code", "values": {"volume": 15.64, "a": 5.271, "c": 19.494}, "magnetic_order": "ferromagnetic", "vCPU_hours": 1.4, "longest_run": "Our DFT code, PBE+D3 single point, with its SCF unconverged (10 atoms, 245 k-points, spin-polarised, light settings): 4.2 min on 4 vCPUs (Intel Xeon)"}, {"method": "rev-vdW-DF2", "program": "VASP 6.6.1", "values": {"volume": 15.87, "a": 5.294, "c": 19.612}, "magnetic_order": "ferromagnetic"}, {"method": "revPBE+D3", "program": "our DFT code", "values": {"volume": 15.43, "a": 5.255, "c": 19.349}, "magnetic_order": "ferromagnetic", "vCPU_hours": 2.0, "longest_run": "Our DFT code, revPBE+D3 single point with band energies (10 atoms, 784 k-points, bands at 165 k-points, spin-polarised): 1.9 min on 16 vCPUs (Intel Xeon)"}, {"method": "rVV10", "program": "VASP 6.6.1", "values": {"volume": 16.5, "a": 5.356, "c": 19.932}, "magnetic_order": "ferromagnetic"}, {"method": "vdW-DF-cx", "program": "VASP 6.6.1", "values": {"volume": 15.56, "a": 5.261, "c": 19.47}, "magnetic_order": "ferromagnetic"}, {"method": "vdW-DF2", "program": "VASP 6.6.1", "values": {"volume": 17.88, "a": 5.499, "c": 20.49}, "magnetic_order": "ferromagnetic"}, {"method": "vdW-DF3-opt2", "program": "VASP 6.6.1", "values": {"volume": 15.81, "a": 5.287, "c": 19.592}, "magnetic_order": "ferromagnetic"}], "meta-GGAs": [{"method": "LAK", "program": "VASP 6.6.1", "values": {"volume": 17.94, "a": 5.455, "c": 20.884}, "magnetic_order": "ferromagnetic"}, {"method": "r²SCAN", "program": "our DFT code", "values": {"volume": 16.42, "a": 5.333, "c": 20.008}, "magnetic_order": "ferromagnetic", "vCPU_hours": 1.4, "longest_run": "Our DFT code, r²SCAN relaxation (10 atoms, 245 k-points, spin-polarised, 6 steps): 3.2 min on 4 vCPUs (Intel Xeon Platinum 8259CL)"}, {"method": "r²SCAN", "program": "VASP 6.6.1", "values": {"volume": 16.48, "a": 5.334, "c": 20.063}, "magnetic_order": "ferromagnetic"}, {"method": "r²SCAN+D3", "program": "our DFT code", "values": {"volume": 16.06, "a": 5.31, "c": 19.736}, "magnetic_order": "ferromagnetic", "vCPU_hours": 1.8, "longest_run": "Our DFT code, r²SCAN+D3 single point with band energies (10 atoms, 784 k-points, bands at 165 k-points, spin-polarised): 2.3 min on 16 vCPUs (Intel Xeon)"}, {"method": "r²SCAN+D4", "program": "our DFT code", "values": {"volume": 16.21, "a": 5.316, "c": 19.868}, "magnetic_order": "ferromagnetic", "vCPU_hours": 1.6, "longest_run": "Our DFT code, r²SCAN+D4 relaxation (20 atoms, 120 k-points, spin-polarised, 7 steps): 59 s on 16 vCPUs (Intel Xeon)"}, {"method": "r²SCAN+rVV10", "program": "our DFT code", "values": {"volume": 16.12, "a": 5.315, "c": 19.768}, "magnetic_order": "ferromagnetic", "vCPU_hours": 2.5, "longest_run": "Our DFT code, r²SCAN+rVV10 relaxation (10 atoms, 245 k-points, spin-polarised, 6 steps): 3.4 min on 16 vCPUs (Intel Xeon)"}], "hybrid functionals": [{"method": "B3LYP", "program": "our DFT code", "values": {"volume": 18.12, "a": 5.463, "c": 21.031}, "magnetic_order": "ferromagnetic, undecided", "vCPU_hours": 66, "longest_run": "Our DFT code, B3LYP relaxation (20 atoms, 49 k-points, spin-polarised, 9 steps): 65 min on 32 vCPUs (Intel Xeon)"}, {"method": "HSE06", "program": "our DFT code", "values": {"volume": 17.37, "a": 5.4, "c": 20.631}, "magnetic_order": "ferromagnetic, undecided", "vCPU_hours": 17, "longest_run": "Our DFT code, HSE06 relaxation (20 atoms, 49 k-points, spin-polarised, 6 steps): 17 min on 32 vCPUs (AMD EPYC)"}, {"method": "HSE06+D3", "program": "our DFT code", "values": {"volume": 16.35, "a": 5.307, "c": 20.109}, "magnetic_order": "ferromagnetic, undecided", "vCPU_hours": 26, "longest_run": "Our DFT code, HSE06+D3 relaxation (20 atoms, 49 k-points, spin-polarised, 6 steps): 19 min on 32 vCPUs (AMD EPYC)"}, {"method": "HSEsol", "program": "our DFT code", "values": {"volume": 16.57, "a": 5.319, "c": 20.281}, "magnetic_order": "ferromagnetic, undecided", "vCPU_hours": 21, "longest_run": "Our DFT code, HSEsol relaxation (20 atoms, 49 k-points, spin-polarised, 5 steps): 19 min on 32 vCPUs (Intel Xeon)"}, {"method": "PBE0", "program": "our DFT code", "values": {"volume": 17.27, "a": 5.388, "c": 20.608}, "magnetic_order": "ferromagnetic, undecided", "vCPU_hours": 43, "longest_run": "Our DFT code, PBE0 relaxation (20 atoms, 49 k-points, spin-polarised, 6 steps): 35 min on 32 vCPUs (Intel Xeon)"}, {"method": "r²SCAN0", "program": "our DFT code", "values": {"volume": 17.42, "a": 5.405, "c": 20.66}, "magnetic_order": "ferromagnetic, undecided", "vCPU_hours": 45, "longest_run": "Our DFT code, r²SCAN0 relaxation (20 atoms, 49 k-points, spin-polarised, 8 steps): 35 min on 32 vCPUs (Intel Xeon)"}, {"method": "r²SCANh", "program": "our DFT code", "values": {"volume": 16.92, "a": 5.35, "c": 20.477}, "magnetic_order": "ferromagnetic, undecided", "vCPU_hours": 31, "longest_run": "Our DFT code, r²SCANh relaxation (20 atoms, 49 k-points, spin-polarised, 8 steps): 30 min on 32 vCPUs (Intel Xeon)"}]}, "without_a_value": [{"methods": ["PBE+U in our DFT code"], "why": "Our set-up doesn't run it: PBE+U's Hubbard U and elements' energies were fitted to oxides, and don't hold in an alloy."}, {"methods": ["SCAN in VASP"], "why": "Our set-up doesn't run it."}, {"methods": ["revTPSS in VASP"], "why": "Our set-up doesn't run it."}, {"methods": ["MS2 in VASP"], "why": "It gave no result. The electrons settled in another state when the bands were calculated."}, {"methods": ["OFR2 in VASP"], "why": "It gave no result. The electrons did not reach self-consistency."}]}